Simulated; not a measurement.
{"formula": "Y3Rh5B2", "space_group": "P4/mbm", "property": "optical response and colour of a metal", "method": {"name": "r²SCAN", "program": "dft", "known_error": "In our tests on 21 metals, its reflectance near 633 nm missed the measured one by 4 percentage points in the median, but by 19 to 28 in copper, TiN and AuAl₂, and in an earlier test by 38 in VN."}, "notes": ["The spectrum is that of independent particles, without local fields or spin–orbit coupling. The free electrons' damping isn't calculated, but taken as 0.1 eV. The transitions between bands are smeared by 0.1 eV, and their lifetimes, which would smooth peaks and dips, are left out.", "A reflectance is a flat surface's at normal incidence, and the colour is that of its mirror reflection in daylight. They and ε are means over polarisations. The film is free-standing and has that mean ε, and the sunlight is AM1.5G. The sphere is far smaller than the wavelength, and a value for a range is a mean over photon energy.", "The lowest plasmon is taken as the first energy at which ε₁ rises through zero with an ε₂ under 2, or under 5 if that zero is sharp. The strongest peak of energy loss can lie far higher. Over 8 eV ε₁ often grazes zero, so the plasmon can be many eV wide, and another zero could have counted. Its energy hasn't been tested against measurement."], "values": {"unscreened_plasma_energy_of_free_electrons_eV": 4.15, "least_unscreened_plasma_energy_over_polarisations_eV": 3.5, "polarisation_of_plasmon_and_onset": "along c", "lowest_plasmon_eV": 12.07, "interband_onset_eV": null, "reflectance_percent": {"450 nm": 40, "550 nm": 50, "633 nm": 55, "650 nm": 55}, "permittivity_at_633_nm": {"ε1": -2.5, "ε2": 17}, "interband_ε2": {"0.5 eV": 50, "0.75 eV": 44, "1 eV": 31, "1.25 eV": 25, "1.5 eV": 22, "2 eV": 16, "3 eV": 10, "5 eV": 10}, "plasmonic_quality_−ε1/ε2_at_633_nm": 0.15, "colour_CIELAB": {"L*": 76, "a*": 1, "b*": 10, "C*": 10}, "sunlight_absorbed_by_an_opaque_piece_percent": 44, "daylight_through_a_10_nm_film_percent": 32, "width_of_hyperbolic_range_eV": 0.0, "absorption_of_a_small_sphere_in_water_um2_per_um3": {"400 to 700 nm": 19, "700 to 1350 nm": 5.6}, "mean_interband_ε2_from_800_to_2500_nm": 33}, "structure": {"cell": {"a": 9.807, "c": 3.237}, "sites": [["Y", "2a", 0, 0, 0], ["Y", "4g", 0.1745, 0.6745, 0], ["Rh", "2c", 0, 0.5, 0.5], ["Rh", "8j", 0.0715, 0.2325, 0.5], ["B", "4g", 0.3799, 0.8799, 0]], "relaxed_in": "r²SCAN", "starting_structure": "a calculated one from the Alexandria database"}, "ground_state": {"method": "r²SCAN", "program": "dft", "energy_above_hull_meV_per_atom": 10, "magnetic_order": "none"}, "notes_on_the_results": {"notes": ["The free electrons' plasma energy is 4.15 eV (3.5 across c and 5.2 along c). The plasmon is given for light polarised along c, where the crystal conducts best. That polarisation's ε₁ first rises through zero at 2.66 eV, but with an ε₂ of 8.2 that is too damped to count as a plasmon. The lowest zero that is sharp, or has little loss, is the plasmon at 12.07 eV.", "For light polarised along c, the ε₂ of the transitions between bands is already over 1 at 0.3 eV, the lowest energy that is looked at, so no onset is given. A clear window, in which it stays under 1 just above the plasmon, is looked for only where the plasmon lies under 5 eV.", "At 633 nm, depending on the polarisation, it reflects 52% across c and 60% along c, a contrast of 8 points.", "The absorption of a small sphere of it in water has no strong, clear peak between 0.5 and 5 eV, but rises to 48 μm² per μm³ by 5 eV. The sphere's plasmon needs ε₁ near −3.5 and a small ε₂.", "From 0.99 eV to 1.93 eV, ε₁ is negative for one polarisation and positive for another, and that is the widest of several such stretches. But to count as hyperbolic it has to be larger in size than ε₂ in both, and no such range is 0.05 eV wide. Within that stretch it comes nearest at 1.36 eV, where ε is 2.8 + 25i across c and −19 + 22i along c."]}, "run_times": {"this_property": ["r²SCAN single point with independent-particle optics (20 atoms, 224 k-points, 112-point k-mesh for the optics, 303 bands, k·p interpolation between the k-points): 6.0 min on 4 vCPUs (Intel Xeon)."]}}